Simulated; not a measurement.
{"formula": "BaLa2", "space_group": "I4/mmm", "property": "relaxed structure and formation energy", "method": {"name": "r²SCAN", "program": "dft", "known_error": "On alloys and other crystals with few anions or none in our tests, it missed measured formation enthalpies by 0.05 eV per atom and volumes by 1.5% on average. Its competing phases and elements may have used any of our builds. Put on one zero, their energies agreed within 0.13 meV per atom in nine of ten, but about one magnetic run in fifty ended in another state."}, "notes": ["A learned potential took the relaxation's first steps, and DFT finished it. No distortion of lower symmetry was looked for, except any that an order of spins or orbitals brings, so the crystal may be unstable against one.", "The states at the Fermi level are averaged over about 0.1 eV."], "caution": "Some of these results are doubtful; see the notes after them.", "values": {"formation_energy_eV_per_atom": null, "energy_above_hull_meV_per_atom": null, "cohesive_energy_eV_per_atom": 3.22, "band_gap_eV": 0.0, "states_at_fermi_level_per_eV_per_atom": 1.12, "unenhanced_sommerfeld_coefficient_mJ_per_K2_per_mol_of_atoms": 2.64, "density_g_per_cm3": 5.02, "volume_Å3_per_atom": 45.74, "magnetic_order": "antiferromagnetic", "kind_of_order_is_decided_in_this_method": true, "net_moment_μB_per_formula_unit": 0.0, "dimensions_of_bonding": 3, "is_polar": false, "nearest_neighbours_Å": {"La–La": 3.71, "Ba–Ba": 3.91}, "neighbours": {"Ba": "4 Ba at 3.91 Å and 8 La at 4.26 Å [cuboctahedron]", "La": "8 La (4 at 3.71 and 4 at 3.91 Å) and 4 Ba at 4.26 Å [cuboctahedron]"}, "lowest_mixture_of_other_formulas": [{"formula": "La", "share_of_atoms": 0.667}, {"formula": "Ba", "share_of_atoms": 0.333}], "energy_above_that_mixture_meV_per_atom": null}, "structure": {"cell": {"a": 3.915, "c": 17.91}, "sites": [["Ba", "2a", 0, 0, 0], ["La", "4e", 0, 0, 0.319]], "relaxed_in": "r²SCAN", "before_relaxation": {"source": "a calculated one from the Alexandria database", "space_group": "I4/mmm", "cell": {"a": 3.858, "c": 17.352}, "sites": [["Ba", "2a", 0, 0, 0], ["La", "4e", 0, 0, 0.3179]]}}, "notes_on_the_results": {"notes": ["The hull is built from a list of measured and predicted phases of these elements, in the same method. Most of those were relaxed by a learned potential and then loosely by DFT, which in a few left the potential's cell as it was. Unlike the crystal, the competing phases and elements weren't searched for opposed orders of spins that no one atom holds, which could lower some of them.", "The formation energy is relative to bcc Ba and double hcp La. The magnetic state that is counted for Ba and La may not be the lowest in this method, and a lower one would raise the formation energy.", "Another structure of this formula, one built by analogy in space group C2/m, lies 34 meV per atom above the crystal.", "Each spin is spread over several atoms or lies between them. The spin density's absolute value adds up to 1.98 μB per formula unit, and the moments within atomic spheres, without their signs, to 0.02. The state that counts as parallel spins has a net moment of 0.16 μB per formula unit, though part of that state's own spin density is opposed, so that its absolute value adds up to 1.56. DFT often gives a metal weak moments that the real one lacks, so this one's may not be real.", "In its magnetic order, a distortion strains the crystal by up to 0.6% and shifts atoms by up to 0.01 Å, which is averaged out in the structure that is given."]}, "run_times": {"relaxation_and_ground_state": ["The learned potential PET-MAD, first guess at the structure, which DFT may not use (3 atoms): 9 s on 4 vCPUs (AMD EPYC).", "r²SCAN single point, 10 runs: from 5 s (3 atoms, 243 k-points, light settings) to 25 s (6 atoms, 128 k-points, spin-polarised, light settings) on 4 vCPUs, summing to 2.4 min.", "r²SCAN single point, 2 runs (6 atoms, 196 k-points, spin-polarised, light settings): 15 to 21 s each on 16 vCPUs (Intel Xeon).", "r²SCAN relaxation (3 atoms, 400 k-points, spin-polarised, 6 steps): 23 s on 4 vCPUs (AMD EPYC).", "r²SCAN relaxation, 2 runs (spin-polarised, 5 steps): 35 s (3 atoms, 1,600 k-points) and 95 s (6 atoms, 800 k-points) on 16 vCPUs (Intel Xeon).", "r²SCAN single point, 10 runs (spin-polarised): from 19 s (3 atoms, 100 k-points, light settings) to 8.2 min (6 atoms, 800 k-points) on 4 vCPUs (Intel Xeon), summing to 21 min.", "r²SCAN single point, 2 runs (6 atoms, 2,304 k-points, spin-polarised): 2.1 to 3.7 min each on 16 vCPUs (Intel Xeon).", "r²SCAN relaxation (6 atoms, 150 k-points, spin-polarised, 6 steps): 6.1 min on 4 vCPUs (Intel Xeon).", "r²SCAN relaxation (6 atoms, 800 k-points, spin-polarised, 4 steps): 6.4 min on 16 vCPUs (Intel Xeon).", "r²SCAN single point with band energies (6 atoms, 800 k-points, bands at 225 k-points, spin-polarised): 7.0 min on 4 vCPUs (Intel Xeon).", "Together these used 6.5 vCPU-hours."]}}